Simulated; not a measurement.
{"formula": "CdTe", "space_group": "F-43m", "property": "a dopant's or impurity's charge states, levels and formation energy", "of": {"defect": "Sb on Cd's site"}, "series": ["Guests on Cd's site in CdTe (F-43m)", "Sb on Cd's site in different crystals"], "results": {"r²SCAN+rVV10": {"method": {"name": "r²SCAN+rVV10 supercell at one k-point, searched from several starting structures in PBEsol, corrected for its size, and set against HSE06's band edges, with the energies of the states that are stable or nearly so from a larger supercell of 128 atoms at four k-points", "program": "VASP 6.6.1 for the supercells and the alignment of the band edges, and our DFT code for the host's permittivities, gap in HSE06 and competing phases, with our own scripts for the search, the relaxations and the size correction", "known_error": "As it's run here, against 16 measured levels of s and p elements on a site (12 in Si or Ge), this method was 0.09 eV off on average, or 7% of the gap (34% at worst), where guessing mid-gap is 31% off. That passed our mark. It gave no value for 2 more. The tests of the method as it's run here weren't blind: the calculation, and our rules for which values count, were refined after results on those cases had been seen, though nothing was fitted to them. Formation energies were checked only for 8 interstitial 3d metals in Si, and were 0.43 eV (16%) from measured ones on average, and mostly too low.", "formation_energies": "They are VASP's, all shifted by under 0.01 eV, which is our DFT code's difference from it on single points at a charge of +1, each with its own elements. That is because VASP's PAW files here are lighter."}, "values": {"host_band_gap_in_HSE06_eV": 1.57, "stable_charges": [2, 1, 0], "further_charges_may_be_stable": true, "transition_levels": [{"charges": "+2/+1", "above_valence_band_eV": 0.04, "below_conduction_band_eV": 1.54}, {"charges": "+1/0", "rests_on": "the carrier's orbital in the distorted cell without it, which avoids self-interaction", "above_valence_band_eV": 1.19, "below_conduction_band_eV": 0.38, "kind": "electron localised at the defect"}], "formation_energy_with_fermi_level_at_valence_band_top_eV": {"+3": 0.77, "+2": 0.32, "+1": 0.36, "0": 1.55, "-1": 3.3, "-2": 5.16}, "formation_energy_with_fermi_level_in_mid_gap_eV": 1.14, "growth_for_these_energies": {"favours_the_defect": "most", "chemical_potentials_from_elements_at_0_K_eV": {"Sb": 0.0, "Cd": -0.81}, "in_equilibrium_with": ["elemental Sb", "solid Sb₂Te₃ from the Materials Project"]}, "unpaired_electrons": {"+2": 1, "+1": 0, "0": 1}}, "bader_charges": {"method": "Bader's partition of r²SCAN+rVV10's density in our DFT code, on VASP's structures and spins, in units of e. They are usually much smaller than formal charges.", "by_the_cell's_charge": {"+2": {"guest": 0.63, "atom_that_it_replaces": 0.61, "nearest_neighbours": [{"element": "Te", "count": 4, "mean_charge": -0.43, "in_the_perfect_crystal": -0.61}]}, "+1": {"guest": 0.65, "atom_that_it_replaces": 0.61, "nearest_neighbours": [{"element": "Te", "count": 4, "mean_charge": -0.53, "in_the_perfect_crystal": -0.61}]}}}, "second_code": {"method": "Our DFT code repeated the stable states in r²SCAN+rVV10 as single points on VASP's structures and spins, with its own PAW files and its own energies of the elements. It then searched each for a lower electronic state, with the spin free and the atoms held. The structures, the band edges, any change in a larger supercell and any hydrogen-like estimate are taken from the first calculation, so those aren't checked. For a localised carrier only the closed shell at its structure was repeated, since its energy is taken from that.", "levels_above_valence_band": {"(+2/+1)": {"VASP_eV": 0.04, "dft_eV": 0.04, "difference_as_percent_of_the_gap": 0.6}, "(+1/0)": {"VASP_eV": 1.19, "dft_eV": 1.2, "difference_as_percent_of_the_gap": 0.3}}, "formation_energy_from_the_elements_in_mid_gap": {"VASP_eV": 1.96, "dft_eV": 1.96, "difference_as_percent": -0.1}, "search_by_charge": {"+2": "It found no state more than 0.05 eV lower.", "+1": "It found no state more than 0.05 eV lower."}}, "g0w0": {"method": "Our DFT code ran G₀W₀ from r²SCAN, without spin–orbit coupling, on the host's own cell, with a k-mesh of 4×4×4, and on the defect's closed shells, with the supercell's 54 sites and one k-point. A closed shell's quasiparticle gives the level with the atoms held, and our own code corrects that for the cell's size, taking its charge as a point. VASP's energy of the relaxation that follows is added where an electron leaves, and subtracted where one arrives. A level that takes several electrons at once is the mean of its steps. These levels weren't converged in the cell's size or checked against measurements, and a d or f level can depend strongly on the functional from which G₀W₀ starts.", "host's_gap_eV": 1.75, "levels": {"(+2/+1)": {"r²SCAN+rVV10's_level_as_percent_of_HSE06's_gap": 2, "G₀W₀'s_level_above_its_valence_band_eV": 0.09, "as_percent_of_its_gap": 5, "steps": [{"from_charge": 1, "to_charge": 2, "G₀W₀'s_level_with_the_atoms_held_eV": -0.14, "r²SCAN+rVV10's_relaxation_energy_eV": 0.15, "change_in_a_larger_supercell_eV": 0.07}]}}}}, "HSE06": {"method": {"name": "HSE06 supercell at one k-point, with the atoms relaxed from where r²SCAN+rVV10 left them after a search in PBEsol, and corrected for its size, with r²SCAN+rVV10's changes of energy in a larger supercell of 128 atoms at four k-points", "program": "Our DFT code, after the semilocal runs in VASP 6.6.1, with our own scripts for the search, the relaxations and the size correction", "known_error": "As it's run here, against 18 measured levels of s and p elements on a site (13 in Si or Ge), this method was 0.08 eV off on average, or 9% of the gap (36% at worst), and mostly too high, where guessing mid-gap is 32% off. That passed our mark. The tests of the method as it's run here weren't blind: the calculation, and our rules for which values count, were refined after results on those cases had been seen, though nothing was fitted to them."}, "values": {"host_band_gap_eV": 1.57, "stable_charges": [2, 1, 0], "further_charges_may_be_stable": true, "transition_levels": [{"charges": "+2/+1", "above_valence_band_eV": 0.05, "below_conduction_band_eV": 1.53}, {"charges": "+1/0", "above_valence_band_eV": 1.36, "below_conduction_band_eV": 0.21}], "capture_of_a_carrier": {"charge_before": 0, "captures": "hole", "zero_phonon_line_eV": 1.36, "relaxation_energy_eV": 0.62, "mean_phonon_energy_meV": 8, "huang_rhys_factor": 74.1, "classical_barrier_to_nonradiative_capture_eV": 0.22, "emission_peak_if_radiative_eV": 0.74, "emission_width_at_300_K_eV": 0.42}}}, "DD-RSH-CAM": {"method": {"name": "DD-RSH-CAM supercell at one k-point, with the atoms relaxed from where r²SCAN+rVV10 left them after a search in PBEsol, and corrected for its size, with r²SCAN+rVV10's changes of energy in a larger supercell of 128 atoms at four k-points", "program": "Our DFT code, after the semilocal runs in VASP 6.6.1, with our own scripts for the search, the relaxations and the size correction", "known_error": "As it's run here, against 16 measured levels of s and p elements on a site (13 in Si or Ge), this method was 0.10 eV off on average, or 10% of the gap (42% at worst), and mostly too high, where guessing mid-gap is 31% off. That passed our mark. It gave no value for 2 more. The tests of the method as it's run here weren't blind: the calculation, and our rules for which values count, were refined after results on those cases had been seen, though nothing was fitted to them."}, "values": {"host_band_gap_eV": 1.96, "stable_charges": [2, 1, 0, -1], "further_charges_may_be_stable": true, "transition_levels": [{"charges": "+2/+1", "above_valence_band_eV": 0.23, "below_conduction_band_eV": 1.73}, {"charges": "+1/0", "above_valence_band_eV": 1.53, "below_conduction_band_eV": 0.43}, {"charges": "0/-1", "above_valence_band_eV": 1.89, "below_conduction_band_eV": 0.08}], "capture_of_a_carrier": {"charge_before": 0, "captures": "hole", "zero_phonon_line_eV": 1.53, "relaxation_energy_eV": 0.6, "mean_phonon_energy_meV": 9, "huang_rhys_factor": 68.6, "classical_barrier_to_nonradiative_capture_eV": 0.37, "emission_peak_if_radiative_eV": 0.94, "emission_width_at_300_K_eV": 0.42}}}}, "formation_energy_from_the_elements_in_mid_gap": {"about": "The guest comes from its element at 0 K, and any atom that it replaces returns to its own, so no compound limits their chemical potentials. The Fermi level is in the middle of HSE06's gap, and each method has its own lowest charge there. The elements have r²SCAN's structures and magnetic orders in each method, but for weak moments and moves worth under 0.05 eV, and any change that r²SCAN found in a larger supercell is added in each. Unless it's noted otherwise, the r²SCAN and rev-vdW-DF2 values are VASP's, shifted by our DFT code's difference from it on single points in r²SCAN. The HSE06 value comes from the same code and supercells as its levels, with no dispersion forces. The rev-vdW-DF2 value comes from single points in VASP on r²SCAN's structures and spins, at each charge within 0.5 eV of the lowest in r²SCAN. HSE06's and rev-vdW-DF2's formation energies haven't been checked against measurements.", "r²SCAN+rVV10": {"program": "VASP, shifted towards our DFT code", "charge": 1, "energy_eV": 1.96}, "HSE06": {"program": "our DFT code", "charge": 1, "energy_eV": 2.1, "by_charge_with_fermi_level_at_valence_band_top_eV": {"+2": 1.26, "+1": 1.31, "0": 2.67}}, "rev-vdW-DF2": {"program": "VASP, shifted towards our DFT code", "charge": 1, "energy_eV": 1.65}, "agreement": {"on_the_sign": "they agree", "spread_eV": 0.45, "spread_as_percent_of_the_mean_size": 24}}, "explaining_quantities": {"about": "These are for the first supercell, and the charges that came out stable, except those whose energy is only an estimate. Each functional relaxes from the last one's structure, and stops once it's predicted to gain under 8 meV more (16 in r²SCAN, after its first step), so distances may be a few hundredths of an Å off its own minimum, or still the last one's. One k-point can split bonds that should be equal, by as much as 6% for a soft centre in a narrow gap, and so a splitting of that size doesn't show a real distortion. A guest's move off its site may be false too. Orbitals are Kohn–Sham ones at the supercell's one k-point, which misses the band edges, and count from that functional's own valence-band top with no correction for the cell's charge, so they aren't transition levels. The nearest atoms needn't all be bonded.", "host_band_edges_on_r²SCAN+rVV10's_structure_with_the_mean_potentials_aligned": {"r²SCAN+rVV10": {"valence_band_top_eV": 0.0, "conduction_band_bottom_eV": 1.17}, "HSE06": {"valence_band_top_eV": -0.25, "conduction_band_bottom_eV": 1.32}}, "host_static_permittivity_in_r²SCAN_principal_values": [10.4, 10.4, 10.4], "r²SCAN+rVV10": {"moments_and_shares": "within VASP's atomic spheres", "nearest_atoms_of_the_replaced_atom_Å": {"Te": [2.81, 2.82, 2.83, 2.83]}, "by_charge": {"+2": {"no_atom_moved_in_this_functional": true, "nearest_atoms_Å": {"Te": [2.88, 2.89, 2.93, 2.93]}, "guest_off_its_site_Å": 0.04, "largest_move_of_a_host_atom_Å": 0.13, "the_cell's_moment_μB": 1, "moment_on_the_guest_μB": 0.06, "highest_filled_orbital": {"eV": -0.14, "percent_on_the_guest": 0}, "lowest_empty_orbital": {"eV": 0.14, "percent_on_the_guest": 17}}, "+1": {"no_atom_moved_in_this_functional": true, "nearest_atoms_Å": {"Te": [2.92, 2.93, 3.01, 3.01]}, "guest_off_its_site_Å": 0.19, "largest_move_of_a_host_atom_Å": 0.29, "the_cell's_moment_μB": 0, "highest_filled_orbital": {"eV": 0.02, "percent_on_the_guest": 15}, "lowest_empty_orbital": {"eV": 1.71, "percent_on_the_guest": 39}}, "0": {"nearest_atoms_Å": {"Te": [2.93, 2.98, 2.99, 3.39]}, "guest_off_its_site_Å": 0.96, "largest_move_of_a_host_atom_Å": 0.44, "percent_of_the_trapped_carrier_on_the_guest": 47}}}, "HSE06": {"moments_and_shares": "Hirshfeld's and Voronoi's, in our DFT code", "nearest_atoms_of_the_replaced_atom_Å": {"Te": [2.81, 2.82, 2.83, 2.83]}, "by_charge": {"+2": {"nearest_atoms_Å": {"Te": [2.83, 2.84, 2.88, 2.88]}, "guest_off_its_site_Å": 0.03, "largest_move_of_a_host_atom_Å": 0.13, "the_cell's_moment_μB": 1, "moment_on_the_guest_μB": 0.07, "highest_filled_orbital": {"eV": -0.02, "percent_on_the_guest": 13}, "lowest_empty_orbital": {"eV": 0.65, "percent_on_the_guest": 13}}, "+1": {"nearest_atoms_Å": {"Te": [2.88, 2.89, 2.99, 2.99]}, "guest_off_its_site_Å": 0.18, "largest_move_of_a_host_atom_Å": 0.27, "the_cell's_moment_μB": 0, "highest_filled_orbital": {"eV": 0.15, "percent_on_the_guest": 12}, "lowest_empty_orbital": {"eV": 2.21, "percent_on_the_guest": 36}}, "0": {"nearest_atoms_Å": {"Te": [2.89, 2.95, 2.96, 3.43]}, "guest_off_its_site_Å": 1.03, "largest_move_of_a_host_atom_Å": 0.41, "the_cell's_moment_μB": 1, "moment_on_the_guest_μB": 0.59, "highest_filled_orbital": {"eV": 0.81, "percent_on_the_guest": 43}, "lowest_empty_orbital": {"eV": 2.05, "percent_on_the_guest": 49}}}}, "DD-RSH-CAM": {"moments_and_shares": "Hirshfeld's and Voronoi's, in our DFT code", "nearest_atoms_of_the_replaced_atom_Å": {"Te": [2.81, 2.82, 2.83, 2.83]}, "by_charge": {"+2": {"nearest_atoms_Å": {"Te": [2.85, 2.86, 2.89, 2.89]}, "guest_off_its_site_Å": 0.05, "largest_move_of_a_host_atom_Å": 0.14, "the_cell's_moment_μB": 1, "moment_on_the_guest_μB": 0.07, "highest_filled_orbital": {"eV": 0.0, "percent_on_the_guest": 13}, "lowest_empty_orbital": {"eV": 0.93, "percent_on_the_guest": 13}}, "+1": {"nearest_atoms_Å": {"Te": [2.88, 2.9, 2.99, 2.99]}, "guest_off_its_site_Å": 0.21, "largest_move_of_a_host_atom_Å": 0.3, "the_cell's_moment_μB": 0, "highest_filled_orbital": {"eV": 0.18, "percent_on_the_guest": 12}, "lowest_empty_orbital": {"eV": 2.5, "percent_on_the_guest": 38}}, "0": {"nearest_atoms_Å": {"Te": [2.87, 2.94, 2.95, 3.41]}, "guest_off_its_site_Å": 1.04, "largest_move_of_a_host_atom_Å": 0.44, "the_cell's_moment_μB": 1, "moment_on_the_guest_μB": 0.58, "highest_filled_orbital": {"eV": 0.89, "percent_on_the_guest": 43}, "lowest_empty_orbital": {"eV": 2.36, "percent_on_the_guest": 48}}, "-1": {"nearest_atoms_Å": {"Cd": [2.84], "Te": [2.9, 2.96, 3.02, 3.54]}, "guest_off_its_site_Å": 1.09, "largest_move_of_a_host_atom_Å": 0.97, "the_cell's_moment_μB": 0, "highest_filled_orbital": {"eV": 0.9, "percent_on_the_guest": 33}, "lowest_empty_orbital": {"eV": 2.78, "percent_on_the_guest": 29}}}}}, "structure": {"host": {"relaxed_in": "r²SCAN+rVV10", "relaxed_by": "our DFT code", "cell": {"a": 6.517}, "sites": [["Cd", "4a", 0, 0, 0], ["Te", "4c", 0.25, 0.25, 0.25]], "starting_structure": "a measured one from the Crystallography Open Database"}, "defect_in_r²SCAN+rVV10": {"supercell_vectors_Å": [[9.775, 0.0, -9.775], [0.0, 9.775, -9.775], [9.775, 9.775, 0.0]], "the_16_nearest_atoms_from_the_guest_by_charge_Å": {"+2": [["Te", 1.64, 1.7, 1.65], ["Te", -1.65, 1.71, -1.65], ["Te", -1.7, -1.65, 1.72], ["Te", 1.73, -1.65, -1.7], ["Cd", -0.04, -3.27, -3.29], ["Cd", -3.3, -3.27, -0.05], ["Cd", -3.29, -0.03, -3.29], ["Cd", 0.07, -3.27, 3.32], ["Cd", 3.32, -3.27, 0.08], ["Cd", 3.3, -0.03, 3.31], ["Cd", 3.34, 0.11, -3.32], ["Cd", -3.33, 0.11, 3.34], ["Cd", -3.31, 3.35, 0.09], ["Cd", 0.1, 3.35, -3.31], ["Cd", 3.32, 3.35, -0.07], ["Cd", -0.09, 3.35, 3.33]], "+1": [["Te", 1.63, 1.79, 1.63], ["Te", -1.6, 1.87, -1.59], ["Te", -1.79, -1.53, 1.87], ["Te", 1.88, -1.53, -1.78], ["Cd", 0.06, -3.12, -3.27], ["Cd", -3.28, -3.13, 0.06], ["Cd", -3.22, 0.15, -3.22], ["Cd", 0.03, -3.13, 3.36], ["Cd", 3.36, -3.13, 0.03], ["Cd", 3.29, 0.13, 3.29], ["Cd", 0.12, 3.46, -3.26], ["Cd", -3.26, 3.47, 0.13], ["Cd", -0.04, 3.44, 3.3], ["Cd", 3.4, 0.26, -3.33], ["Cd", -3.34, 0.26, 3.4], ["Cd", 3.31, 3.44, -0.05]], "0": [["Te", -1.22, 2.37, -1.22], ["Te", -1.48, -1.06, 2.36], ["Te", 2.38, -1.05, -1.47], ["Te", 1.86, 2.15, 1.84], ["Cd", 0.51, -2.59, -2.9], ["Cd", -2.91, -2.59, 0.48], ["Cd", -2.84, 0.73, -2.85], ["Te", -1.16, -4.09, -1.17], ["Cd", 0.43, -2.57, 3.78], ["Cd", 3.8, -2.58, 0.43], ["Te", -1.16, -0.91, -4.44], ["Te", -4.44, -0.91, -1.18], ["Cd", 0.53, 3.99, -2.8], ["Cd", -2.91, 0.85, 3.85], ["Cd", -2.79, 3.99, 0.52], ["Cd", 3.86, 0.84, -2.92]]}}}, "notes": {"on all the methods": ["Charges from +3 to −3 were calculated, in a supercell of 54 atoms whose images lie 13.8 Å apart. There, at one mean-value k-point, away from Γ, VASP relaxed 91 defect structures with PBEsol, and then, with r²SCAN+rVV10, the best at each charge that the defect held. A relaxation stops, often at its first step in the second functional, once it is predicted to gain under 4 meV more in the first or 8 meV in the second (16 after its first step), and that gain is counted. One that runs out of steps may have up to 50 meV left. The size correction (after Kumagai and Oba) uses a static permittivity of 10.4. Of the structures in PBEsol, 48 began from random distortions, at charges of +3, +2, +1, 0, −1 and −2, and two of these came to no usable end. Where PBEsol left other forms near the best there, the lowest few were relaxed in r²SCAN+rVV10 too. Last, twelve in PBEsol began from the best structure of a nearby charge. That stage found no clearly lower state that is counted.", "That near the valence-band top, and at so high a charge, (+2/+1) may not lie in the gap at all, given the error of the correction for the cell's size.", "Only the nearest neighbours are listed, so longer bonds may be left out.", "Every value leaves out spin–orbit coupling, which in r²SCAN+rVV10 narrows the host's gap by 0.26 eV (22%).", "The host was relaxed with its symmetry kept. On a coarser k-mesh that both codes took, VASP's gap with the supercell's PAW files differs from our DFT code's in HSE06 by −0.092 eV (−5.8%), and in DD-RSH-CAM by −0.060 eV (−3.1%). The conduction-band bottom is set by our DFT code's gap, so depths below it from VASP's cells would change by as much against VASP's own.", "DD-RSH-CAM's share of exact exchange comes from the electronic permittivity in r²SCAN, and wasn't made self-consistent. Fitted to the screening in the random-phase approximation on r²SCAN's bands, its inverse range is 1.14 Å⁻¹.", "The search can still miss a lower structure. In 91 settled defects of a random sample, twelve further random starting structures at each charge that they held lowered the least energy at some Fermi level by over 0.1 eV in 11, in r²SCAN's first supercell. The median of those falls was 0.4 eV (17% of the gap), and the largest 1.9 eV. Counting unstable charges too, 27 of 424 states fell by over 0.1 eV. This record's values include no such further random structures.", "To scale any error here, 0.1 eV is 6.3% of this crystal's gap in HSE06. The tests and other runs of ours that the methods' notes cite mostly used earlier builds of the programs."], "on r²SCAN+rVV10": ["Aligned by the mean electrostatic potential, HSE06's valence-band top lies 0.25 eV below r²SCAN+rVV10's, and its conduction-band bottom 0.15 eV above r²SCAN+rVV10's, whose gap is 1.17 eV with the supercell's settings. Unless it is said below, a deep level stays put while those edges move, so its depth changes by that edge's shift.", "With r²SCAN+rVV10, VASP also relaxed the states that are stable or nearly so in a larger supercell, of 128 atoms whose images lie 18.4 Å apart, and corrected them likewise. That changed their energies by 0.00 eV at +2, +0.07 eV at +1, +0.15 eV at 0, +0.13 eV at 0 with the electron trapped and +0.14 eV at −1. In that cell they and the perfect crystal were last relaxed with four k-points in place of one, which by itself changed their energies by up to 0.03 eV, except that a state with a trapped or a widely spread carrier kept one, and takes that change from a state without it. The results include those changes, while the structures and the relaxation that follows a capture are the first cell's. Any other charge takes the change of the nearest one that was repeated without a trapped carrier. Counting from the valence-band top, the first cell alone gave (+1/0) at 1.14 eV.", "At the level (+1/0) the electron is localised on and around one Sb (one with 4 Te neighbours). Its energy is taken from the orbital that it fills, in the distorted cell with that orbital empty, since r²SCAN would spread it out, and moves with the conduction-band bottom from r²SCAN to HSE06. It isn't known whether the defect can turn negative, since no starting structure put a second electron into the first one's distortion.", "At a charge of +2, with one unpaired electron and 83% of the atoms' spin on four Te and one Sb, it has 4 Te at 2.88 to 2.93 Å, where Cd had 4 Te at 2.82 Å. At a charge of +1, it has 4 Te at 2.92 to 3.01 Å, where Cd had 4 Te at 2.82 Å. At a charge of 0 the defect has the localised electron. 47% of its orbital is on one Sb, with 21% on one Te nearby. The Sb's 4 bonds to Te, of 2.92 to 3.01 Å, change by between −0.02 and +0.47 Å. The Sb moves 0.67 Å relative to those neighbours.", "At a charge of −1 it or the atoms near it can rearrange, but the best such structure that was found misses being stable by 0.18 eV where it comes nearest: it has 1 Cd at 2.83 Å and 3 Te at 2.94 to 3.04 Å, where Cd had 4 Te at 2.82 Å (of which 1 Te is now 3.52 Å away), and lies 1.1 Å off the site, and one Cd atom has moved 1.0 Å towards the defect's site.", "The atoms then move, by 10.8 amu^½ Å in mass-weighted distance, and give 0.52 eV to phonons, so the emission peaks at 0.67 eV. Of that relaxation, 0.05 eV is the correction for the cell's size, mostly for the ions' polarisation beyond it. The motion and its forces are only those within the cell. By the forces that set off that motion, the phonons' mean energy is 10 meV, and so the Huang–Rhys factor is 55. That makes the band 0.17 eV wide at half its height in the cold, and 0.39 eV at 300 K. The two states' parabolas cross 0.22 eV up, which is the classical barrier to capture without light. Any error in HSE06's gap passes into these energies. Stiff modes rule the phonons' mean energy, so the Huang–Rhys factor is a lower bound. In our tests of an earlier version of this method in GaN, emission peaks were 0.15 to 0.9 eV too low, or 4 to 26% of its gap. This capture's relaxation rests on one k-point in the first supercell, and has no usable check on more. ", "With the Fermi level at the valence-band top, the formation energy is 7.36 eV at a charge of −3. By these runs that charge is never stable, and in a larger cell the defect may not keep it.", "At a charge of +3, where it isn't stable, the last carriers may be the band's own, which only so small a cell holds near the defect. The size correction reaches 1.5 eV in the first supercell, so the energy at a charge of +3 is less sure. The level (+2/+1) lies inside r²SCAN's own valence band, and would leave the gap if it moved with that edge to HSE06's.", "The chemical potentials rest on energies at 0 K in r²SCAN+rVV10, by our DFT code, of the elements, the host and any competing phases, each relaxed within its symmetry and searched for lower magnetic states in small cells. Those phases were picked from lists of known and predicted crystals by earlier calculations and learned potentials' estimates, so one may have been missed. Unmeasured cells that seem to be only the host with a little of the guest weren't counted."], "on HSE06": ["Our DFT code then relaxed the perfect cell and nine of the defect's structures in HSE06, on the same lattice but without dispersion forces. The perfect cell's atoms hardly moved. The valence-band top is the perfect cell's highest level, moved by HSE06's step from its k-point to the true top, and the gap of 1.6 eV is HSE06's by our DFT code.", "At each structure's end our DFT code searched for a lower electronic state, with the net spin free. The atoms were held in that search, so it can miss a state that is lower only once they have moved. For the states that count it found none more than 0.03 eV lower.", "With r²SCAN+rVV10, VASP also relaxed the states that are stable or nearly so in a larger supercell, of 128 atoms whose images lie 18.4 Å apart, and corrected them likewise. That changed their energies by 0.00 eV at +2, +0.07 eV at +1, +0.13 eV at 0 and +0.14 eV at −1. In that cell they and the perfect crystal were last relaxed with four k-points in place of one, which by itself changed their energies by up to 0.03 eV, except that a state with a trapped or a widely spread carrier kept one, and takes that change from a state without it. HSE06 wasn't run in that cell, and its energies at those charges are given the same changes. Any other charge takes the change of the nearest one that was repeated without a trapped carrier. Where its own electron is spread and not trapped, that state takes the change of the one without it.", "As the Fermi level rises through the gap, the defect's charge goes from +2 to +1, then 0. (+2/+1) lies 0.05 eV above the valence-band top and 1.53 eV below the conduction-band bottom. (+1/0) lies 1.36 eV above the valence-band top and 0.21 eV below the conduction-band bottom. No negative state was found to be stable in the gap (but no starting structure put a second electron into the first one's distortion).", "That study's energy at a charge of 0 isn't plain r²SCAN's, whose self-interaction tends to spread a carrier. The trapped electron's energy is taken from its orbital, as calculated in the same structure without that carrier.", "At a charge of +2, with one unpaired electron and 72% of the atoms' spin on four Te, it has 4 Te at 2.83 to 2.88 Å, where Cd had 4 Te at 2.82 Å. At a charge of +1, it has 4 Te at 2.88 to 2.99 Å, where Cd had 4 Te at 2.82 Å. At a charge of 0, with one unpaired electron and 58% of the atoms' spin on one Sb, it has 4 Te at 2.89 to 3.43 Å, where Cd had 4 Te at 2.82 Å, and lies 1.0 Å off the site.", "At a charge of −1 it can rearrange, but the best such structure that was found misses being stable by 0.10 eV where it comes nearest: it has 1 Cd at 2.83 Å and 3 Te at 2.91 to 3.02 Å, where Cd had 4 Te at 2.82 Å (of which 1 Te is now 3.57 Å away), and lies 1.1 Å off the site, and one Cd atom has moved 1.0 Å towards the defect's site.", "The defect's own relaxation in HSE06 gained 0.03 eV at +3, 0.02 eV at +2, 0.01 eV at +1, 0.00 eV at 0, 0.01 eV at −1, 0.01 eV at −2 and 0.02 eV at −3. With self-interaction taken out, the study in r²SCAN traps an electron 0.38 eV from the conduction-band bottom, at a charge of 0. Methods can differ by half an eV or more on such a carrier, even on one structure.", "At a charge of 0 the defect can capture a hole from the valence-band top, which frees 1.36 eV. The atoms then move, by 11.5 amu^½ Å in mass-weighted distance, and give 0.62 eV to phonons, so the emission peaks at 0.74 eV. Of that relaxation, 0.05 eV is the correction for the cell's size, mostly for the ions' polarisation beyond it. The motion and its forces are only those within the cell. By the forces that set off that motion, the phonons' mean energy is 8 meV, and so the Huang–Rhys factor is 74. That makes the band 0.17 eV wide at half its height in the cold, and 0.42 eV at 300 K. The two states' parabolas cross 0.22 eV up, which is the classical barrier to capture without light. Any error in HSE06's gap passes into these energies. Stiff modes rule the phonons' mean energy, so the Huang–Rhys factor is a lower bound. This hybrid's light, as it's calculated here, wasn't checked against measurement. This capture's relaxation rests on one k-point in the first supercell, and has no usable check on more. "], "on DD-RSH-CAM": ["Our DFT code then relaxed the perfect cell and nine of the defect's structures in DD-RSH-CAM, on the same lattice but without dispersion forces. The perfect cell's atoms hardly moved. The valence-band top is the perfect cell's highest level, moved by DD-RSH-CAM's step from its k-point to the true top, and the gap of 2.0 eV is DD-RSH-CAM's by our DFT code. DD-RSH-CAM's share of exact exchange falls from 100% at short range to 13% at long range, which is the inverse of the crystal's electronic permittivity, and is half way between at 0.4 Å.", "At each structure's end our DFT code searched for a lower electronic state, with the net spin free. The atoms were held in that search, so it can miss a state that is lower only once they have moved. For the states that count it found none more than 0.03 eV lower.", "With r²SCAN+rVV10, VASP also relaxed the states that are stable or nearly so in a larger supercell, of 128 atoms whose images lie 18.4 Å apart, and corrected them likewise. That changed their energies by 0.00 eV at +2, +0.07 eV at +1, +0.13 eV at 0 and +0.14 eV at −1. In that cell they and the perfect crystal were last relaxed with four k-points in place of one, which by itself changed their energies by up to 0.03 eV, except that a state with a trapped or a widely spread carrier kept one, and takes that change from a state without it. DD-RSH-CAM wasn't run in that cell, and its energies at those charges are given the same changes. Any other charge takes the change of the nearest one that was repeated without a trapped carrier. Where its own electron is spread and not trapped, that state takes the change of the one without it.", "As the Fermi level rises through the gap, the defect's charge goes from +2 to +1, then 0, then −1. (+2/+1) lies 0.23 eV above the valence-band top and 1.73 eV below the conduction-band bottom. (+1/0) lies 1.53 eV above the valence-band top and 0.43 eV below the conduction-band bottom. (0/−1) lies 1.89 eV above the valence-band top and 0.08 eV below the conduction-band bottom.", "That puts (+2/+1) 1.54 eV and (+1/0) 0.38 eV below HSE06's conduction-band bottom. That study's energy at a charge of 0 isn't plain r²SCAN's, whose self-interaction tends to spread a carrier. The trapped electron's energy is taken from its orbital, as calculated in the same structure without that carrier.", "At a charge of +2, with one unpaired electron and 73% of the atoms' spin on four Te, it has 4 Te at 2.85 to 2.89 Å, where Cd had 4 Te at 2.82 Å. At a charge of +1, it has 4 Te at 2.88 to 2.99 Å, where Cd had 4 Te at 2.82 Å. At a charge of 0, with one unpaired electron and 57% of the atoms' spin on one Sb, it has 4 Te at 2.87 to 3.41 Å, where Cd had 4 Te at 2.82 Å, and lies 1.0 Å off the site. At a charge of −1, it has 1 Cd at 2.84 Å and 3 Te at 2.90 to 3.02 Å, where Cd had 4 Te at 2.82 Å (of which 1 Te is now 3.54 Å away), and lies 1.1 Å off the site, and one Cd atom has moved 1.0 Å towards the defect's site.", "At a charge of −3 it can rearrange, but the best such structure that was found misses being stable by 0.67 eV where it comes nearest: it has 2 Cd at 2.76 Å and 2 Te at 2.92 to 3.16 Å, where Cd had 4 Te at 2.82 Å (of which 2 Te are now 3.69 Å away), and lies 1.9 Å off the site, and one Te atom has moved 1.9 Å away from the defect's site.", "The defect's own relaxation in DD-RSH-CAM gained 0.05 eV at +3, 0.02 eV at +2, 0.01 eV at +1, 0.01 eV at 0, 0.01 eV at −1, 0.01 eV at −2 and 0.02 eV at −3. With self-interaction taken out, the study in r²SCAN traps an electron 0.38 eV from the conduction-band bottom, at a charge of 0. Methods can differ by half an eV or more on such a carrier, even on one structure.", "At a charge of 0 the defect can capture a hole from the valence-band top, which frees 1.53 eV. The atoms then move, by 11.4 amu^½ Å in mass-weighted distance, and give 0.60 eV to phonons, so the emission peaks at 0.94 eV. Of that relaxation, 0.06 eV is the correction for the cell's size, mostly for the ions' polarisation beyond it. The motion and its forces are only those within the cell. By the forces that set off that motion, the phonons' mean energy is 9 meV, and so the Huang–Rhys factor is 69. That makes the band 0.17 eV wide at half its height in the cold, and 0.42 eV at 300 K. The two states' parabolas cross 0.37 eV up, which is the classical barrier to capture without light. Any error in DD-RSH-CAM's gap passes into these energies. Stiff modes rule the phonons' mean energy, so the Huang–Rhys factor is a lower bound. This hybrid's light, as it's calculated here, wasn't checked against measurement. This capture's relaxation rests on one k-point in the first supercell, and has no usable check on more. ", "No starting structure put a second electron into the first one's distortion, so a state with two may lie lower than any here, which would deepen its level or add one.", "The level (0/−1) lies so near the conduction-band bottom that the charge −1 may not be stable."]}, "run_times": ["HSE06 single point, with a search for lower states, in our DFT code, 2 runs (54 atoms): 293 to 442 s each on 8 vCPUs (AMD EPYC, Intel Xeon).", "HSE06 relaxation, with a search for lower states, in our DFT code, 10 runs (54 atoms): 151 to 883 s each on 8 vCPUs (AMD EPYC, Intel Xeon).", "HSE06 band edges of the host in our DFT code (2 atoms): 4 s on 16 vCPUs (AMD EPYC).", "DD-RSH-CAM single point, with a search for lower states, in our DFT code, 2 runs (54 atoms): 176 to 529 s each on 8 vCPUs (AMD EPYC).", "DD-RSH-CAM relaxation, with a search for lower states, in our DFT code, 10 runs (54 atoms): 184 to 1,827 s each on 8 vCPUs (AMD EPYC, Intel Xeon).", "DD-RSH-CAM band edges of the host in our DFT code (2 atoms): 7 s on 16 vCPUs (AMD EPYC).", "HSE06 single point of a reference in our DFT code, 2 runs (2 atoms): 17 to 18 s each on 8 vCPUs (AMD EPYC).", "r²SCAN+rVV10 single point, with a search for lower states, in our DFT code, 4 runs (54 atoms): 55 to 265 s each on 8 vCPUs (AMD EPYC, Intel Xeon).", "r²SCAN+rVV10 single point of a reference in our DFT code, 2 runs (2 atoms): 4 to 18 s each on 8 vCPUs (AMD EPYC, Intel Xeon).", "G₀W₀ of the host in our DFT code (2 atoms): 11 s on 16 vCPUs (AMD EPYC).", "G₀W₀ of a doped supercell in our DFT code (54 atoms): 611 s on 16 vCPUs (Intel Xeon)."]}